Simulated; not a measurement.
{"formula": "TiNb3Fe8", "space_group": "R3m", "property": "magnetic moments under pressure", "method": {"name": "r²SCAN, from cells of slightly less and more volume with the shape and atoms relaxed, at 0 K", "program": "dft", "known_error": "In our tests of r²SCAN on three strongly magnetic metals, the net moment's fall with pressure was within 12% of the measured one in two of them, but three times too small in YFe₂, and in 29 crystals whose d ln m/d ln V was 1 or more, another meta-GGA found no magnetic order in half, and typically differed by a factor of two in the rest."}, "notes": ["The remaining notes are on the crystal's structure and ground state.", "r²SCAN puts the magnetic metals Cr, Fe and Co too low in energy beside many of their compounds, so one that has been made can seem unstable, most of all where that element is among its competing phases.", "A non-collinear magnetic order, of which none was calculated, may be lower.", "r²SCAN can give a metal moments that are too large, or that the real one lacks, and can choose the wrong order."], "structure": {"cell": {"a": 4.86, "c": 23.848}, "sites": [["Ti", "3a", 0, 0, 0], ["Nb", "3a", 0, 0, 0.1254], ["Nb", "3a", 0, 0, 0.4997], ["Nb", "3a", 0, 0, 0.6245], ["Fe", "3a", 0, 0, 0.3124], ["Fe", "3a", 0, 0, 0.8125], ["Fe", "9b", 0.1663, 0.8337, 0.8964], ["Fe", "9b", 0.1667, 0.8333, 0.3951]], "relaxed_in": "r²SCAN", "starting_structure": "a guess, made by putting other elements into another crystal's structure, and relaxing or resizing it with learned potentials"}, "values": {"log_moment_slope_with_log_volume": 1.27, "hydrostatic_bulk_modulus_GPa": 167}, "ground_state": {"method": "r²SCAN", "program": "dft", "energy_above_hull_meV_per_atom": 10, "magnetic_order": "ferrimagnetic"}, "notes_on_the_results": {"notes": ["With 2% less and more volume (steps of 0.02 in ln V), and the shape and atoms relaxed, in the same magnetic order, the pressure changes by +3.47 and −3.21 GPa, which is a bulk modulus of 167 GPa. Each 1% of volume changes a by 0.34% and c by 0.32%.", "The integral of the spin density's size, which is 1.98 μB per atom, changes by −2.59% when squeezed and by +2.48% when stretched, so d ln m/d ln V is 1.27. The net moment changes by −0.366 and +0.315 μB per formula unit."]}, "run_times": {"this_property": ["r²SCAN relaxation in a fixed cell, 5 runs (12 atoms, 500 k-points, spin-polarised): from 21 s (2 steps) to 65 s (3 steps) on 16 vCPUs, summing to 3.5 min."]}}